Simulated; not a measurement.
{"formula": "SrMgF4", "space_group": "P2_1/c", "property": "elastic stiffness", "method": {"name": "r²SCAN, from the stresses under strains of about 1% with the atoms relaxed, at 0 K", "program": "dft", "known_error": "In our tests of r²SCAN on semiconductors and insulators without moments, the bulk modulus was typically 6% from the measured one (167 crystals), and the shear modulus 4%, mostly too high (57)."}, "notes": ["The constants are the independent ones, in Voigt's notation, with x along a and y in the plane of a and b.", "The remaining notes are on the crystal's structure and ground state.", "The gap of a halide in r²SCAN is typically 25 to 35% too narrow, by our tests."], "caution": "The crystal's structure or ground state is in some doubt; see the notes after the results.", "values": {"bulk_modulus_GPa": null, "shear_modulus_GPa": null, "young_modulus_GPa": null, "poisson_ratio": null, "elastically_stable": false, "elastic_constants_GPa": {"C11": 101, "C12": 40.0, "C13": 44.9, "C22": 128, "C23": 70.8, "C33": 138, "C44": 55.0, "C55": 24.5, "C66": -2.6, "C15": -8.2, "C25": -6.9, "C35": -14.5, "C46": -10.8}, "density_g_per_cm3": 3.87}, "measured": ["Measured on SrMgF4 (Cmcm): density 3.9 g/cm³ (X-ray density, X-ray powder diffraction)."], "structure": {"cell": {"a": 7.536, "b": 5.562, "c": 7.862, "beta": 101.84}, "sites": [["Sr", "4e", 0.1764, 0.2284, 0.4089], ["Mg", "4e", 0.3339, 0.7269, 0.2031], ["F", "4e", 0.1116, 0.5165, 0.1661], ["F", "4e", 0.1635, 0.5057, 0.639], ["F", "4e", 0.3299, 0.6745, 0.9493], ["F", "4e", 0.4408, 0.0933, 0.7802]], "relaxed_in": "r²SCAN", "starting_structure": "a calculated one from the Alexandria database"}, "ground_state": {"method": "r²SCAN", "program": "dft", "energy_above_hull_meV_per_atom": 24, "magnetic_order": "none"}, "notes_on_the_results": {"notes": ["The crystal is mechanically unstable, and has no moduli: a strain in the proportions ε₄ = 0.2, ε₆ = 1 lowers its energy.", "The remaining notes are on the crystal's structure and ground state.", "Another structure of this formula, a measured one (COD 2012071) in space group P2_1, lies 8 meV per atom below the crystal."]}, "run_times": {"this_property": ["r²SCAN relaxation in a fixed cell for the elastic constants, 9 runs (24 atoms, 54 k-points): from 12 s (1 step) to 33 s (4 steps) on 16 vCPUs (Intel Xeon), summing to 3.2 min."]}}